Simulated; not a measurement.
{"formula": "BP3N6", "space_group": "P2_1/c", "property": "band gap under pressure", "method": {"name": "r²SCAN, from cells of slightly less and more volume with the shape and atoms relaxed, at 0 K", "program": "dft", "known_error": "In our tests of r²SCAN on nine mostly stiff crystals without moments, the gap's dE/d ln V was on average 1.0 eV from the measured one and its dE/dP 7 meV per GPa, though a soft crystal's error per GPa can be many times that."}, "notes": ["The remaining notes are on the crystal's structure and ground state.", "The gap in r²SCAN is typically 20 to 30% too narrow, by our tests."], "caution": "Some of these results are doubtful; see the notes after them.", "structure": {"cell": {"a": 5.045, "b": 4.551, "c": 17.39, "beta": 106.4}, "sites": [["B", "4e", 0.2147, 0.0911, 0.3766], ["P", "4e", 0.0441, 0.0947, 0.2058], ["P", "4e", 0.2157, 0.6133, 0.036], ["P", "4e", 0.4602, 0.0888, 0.1181], ["N", "4e", 0.0548, 0.5543, 0.7946], ["N", "4e", 0.0757, 0.0154, 0.443], ["N", "4e", 0.2255, 0.068, 0.8578], ["N", "4e", 0.2878, 0.5559, 0.5372], ["N", "4e", 0.3298, 0.0498, 0.1902], ["N", "4e", 0.4909, 0.0566, 0.5947]], "relaxed_in": "r²SCAN", "starting_structure": "a calculated one from the Open Quantum Materials Database"}, "values": {"gap_slope_with_pressure_meV_per_GPa": null, "gap_slope_with_log_volume_eV": null, "least_direct_gap_slope_with_log_volume_eV": null, "hydrostatic_bulk_modulus_GPa": 188}, "ground_state": {"method": "r²SCAN", "program": "dft", "energy_above_hull_meV_per_atom": 11, "band_gap_eV": 5.06, "magnetic_order": "none"}, "notes_on_the_results": {"notes": ["With 2% less and more volume (steps of 0.02 in ln V), and the shape and atoms relaxed, the pressure changes by +3.87 and −3.64 GPa, which is a bulk modulus of 188 GPa. Each 1% of volume changes a by 0.30%, b by 0.34% and c by 0.35%, and the angles too.", "The r²SCAN gap changes by +51 meV when squeezed and by −89 meV when stretched. Those make no single slope. The squeezed side alone gives a dE/d ln V of −2.53 eV and the stretched side −4.44, and neither counts as a result.", "The least direct gap changes by +87 meV when squeezed and by −97 meV when stretched. Those make no single slope. The squeezed side alone gives a dE/d ln V of −4.36 eV and the stretched side −4.84, and neither counts as a result."]}, "run_times": {"this_property": ["r²SCAN relaxation in a fixed cell, 7 runs (40 atoms, 112 k-points): from 24 s (4 steps) to 45 s (7 steps) on 16 vCPUs, summing to 4.0 min.", "r²SCAN single point with band energies, 3 runs (40 atoms, 24 k-points, bands at 51 k-points): 13 to 16 s each on 16 vCPUs (AMD EPYC), summing to 43 s.", "Together these used 76 vCPU-minutes."]}}